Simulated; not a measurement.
{"property": "binding of a point defect to a dislocation", "host": "BAs", "host_structure": "zinc-blende", "dislocation": "30° Shockley partial", "burgers_vector": "1/6⟨112⟩, 1.95 Å long", "line": "⟨110⟩", "glide_plane": "{111}", "core": "As core", "form": "glide set, with its core atoms paired along the line", "defect": "Mn in place of B", "series": ["Substitutes for B, and its vacancy, at the 30° Shockley partial (As core) in BAs, by defect", "Mn in place of B at the dislocations of BAs, by dislocation"], "definition": "The defect's energy in the perfect crystal less that at its best place found at the core, each over the same cell without it, so that a positive value means attraction. The defect is defined by the atoms added and removed, and may take any shape. The main value has the Fermi level at the middle of each method's own gap, and on each side the charge that HSE06 makes stable there, among those found. The cores' own bands keep their filling.", "cell": "A periodic cell of 576 atoms, 13.5 Å long along the line, has two straight dislocations of opposite sign, joined by a ribbon of intrinsic stacking fault. Each lies 16 Å from the nearest other, and the cell was strained to cancel its mean stress, except along the line. The two cores are chemically unlike, and can carry opposite charges, which shifts each one's electrostatic potential. One dislocation takes the defect.", "method": "Plane-wave PAW DFT in our DFT code, at 0 K, with no vibrations or spin–orbit coupling. Every run has a cutoff of 330 eV (the middle of its fade, and below the program's default for many elements), with our DFT code's larger frozen core for As, and Gaussian smearing of 0.01 eV. r²SCAN relaxed the structures, at its own lattice. The values in HSE06 and a dielectric-dependent r²SCAN hybrid (10.7% exact exchange, which is 1/ε∞ in r²SCAN) are single points on those. Each supercell's energy follows our DFT code's search for lower electronic states, magnetic ones included. The reference is a perfect supercell of 576 atoms with the same length along the line. Forces are under 0.02 eV/Å, at the k-point (¼, ¼, ¼). Charged cells have Kumagai and Oba's correction, with r²SCAN's static permittivity (a mean of 9.4), and the two cells are aligned by the potential at the atoms farthest from the cores. A charge counts only where our own test finds its carriers bound to the defect, and not spread through the cell or along a core. A carrier that only a hybrid's own relaxation would trap is missed.", "search": "At the core the learned potential PET-OMat made 68 relaxations, from unlike sites and from random leaps. At each charge of the main search another learned potential relaxed 48 starts. DFT relaxed 25 structures: the lowest of those and some sites picked for their strain or bonding, and at other charges its own lowest and some with a bond opened. The perfect crystal was searched likewise, with 9 in DFT. At the charge −1 at the core, HSE06 was also run on a structure of higher spin (4 As at 2.36–2.37 Å, 2.7 Å from the core's middle), which in r²SCAN has 5 μB and lies 0.01 eV above the best. Each hybrid that ran at that charge takes the lower of the two, which in HSE06 and the dielectric-dependent r²SCAN hybrid is that structure.", "known_errors": "This kind of calculation missed its small check against measurements. In Si, r²SCAN binds neutral O 44% and neutral B 90% more strongly than measured, and neutral Au 53% more weakly, though measurements average over sites. A weaker check of sites, mostly against images of nitride alloys, passed with 9 of 10: in eight cases in GaN, AlN and diamond (four from one experiment) r²SCAN puts the solute on the observed side of the core, as its size alone would, and in GaN it picks the dislocation that gathers more Al, but not the one that gathers more Mg. Binding energies in other hosts, and the charge levels, are unchecked. In 15 repeats, a cell with 1.8 times the atoms changed r²SCAN's binding by 0.025 eV (3%) on average, and by up to 0.08 eV (20%) for a charged dopant in GaAs. In 5, a longer line changed it by 0.016 eV (1%) on average. In 29 random cases, two searches from different seeds, one twice as wide and neither with exchanges of atoms, gave main values within 0.05 eV in 25. For a vacancy and an interstitial in SiC they differed by 0.6 and 0.7 eV (19 and 66%). In 6 cases the energy at some charge differed by over 0.1 eV, so the other charges and the levels are less sure. On 67 bindings in 14 semiconductors, r²SCAN in VASP differed by 0.024 eV (2%) on average, and at most by 0.18 eV (43%), for Cu in InP. That leaves out five in which VASP ended in another spin state, and those in which it gave no value. In 58 tests of r²SCAN, PBEsol and RPBE on small cells, these settings gave forces within 0.5% of those at 600 eV with the default cores.", "doubts": ["A charged defect's binding here includes the electrostatic potential of a charged line, which depends on the distance to the other core, and in a real crystal on its screening.", "Some of these results are doubtful; see the notes after them."], "charge": {"at_the_core": -1, "in_the_perfect_crystal": -1}, "binding_energy_eV": {"r²SCAN": 1.56, "HSE06": 1.62, "dielectric-dependent r²SCAN hybrid": 1.6}, "agreement": "All find attraction. They span 0.06 eV, or 4% of their mean size.", "by_charge": {"+2": {"r²SCAN at the core": "leaves holes in a band", "r²SCAN in the perfect crystal": "4 As at 2.30–2.31 Å, 2.0 μB, and metastable, as freeing carriers to a band gains 0.21 eV"}, "+1": {"r²SCAN at the core": "not calculated", "r²SCAN in the perfect crystal": "4 As at 2.29–2.32 Å, 3.0 μB"}, "0": {"r²SCAN at the core": "4 As at 2.34–2.37 Å, 4.0 μB", "r²SCAN in the perfect crystal": "4 As at 2.31 Å, 4.0 μB", "binding_eV": {"r²SCAN": 1.61, "HSE06": 1.7}}, "−1": {"r²SCAN at the core": "5 As at 2.28–2.62 Å, 3.0 μB", "r²SCAN in the perfect crystal": "4 As at 2.31 Å, 5.0 μB", "binding_eV": {"r²SCAN": 1.56, "HSE06": 1.62}}, "−2": {"r²SCAN at the core": "5 As at 2.28–2.61 Å, 4.0 μB", "r²SCAN in the perfect crystal": "leaves electrons in a band"}, "−3": {"r²SCAN at the core": "5 As at 2.24–2.57 Å, 3.0 μB, but not stable while the clean core is neutral, so the core itself may hold these carriers", "r²SCAN in the perfect crystal": "not calculated"}}, "charge_levels": {"about": "Transitions between the charges that count, in eV above the perfect crystal's valence edge, so with no shallow, hydrogen-like ones. HSE06 has only the charges that r²SCAN makes stable, or nearly so, in or near its gap, at the core or in the crystal. The core's are given only within the window in which the clean core stays neutral, as judged by the clean array's bands and by opening a bond to trap two carriers.", "r²SCAN": {"crystal's_gap": 1.4, "in_the_perfect_crystal": {"+1/0": 0.05, "0/−1": 0.48}, "window": [0.11, 0.7], "at_the_core": {"0/−2": 0.46}, "binding_eV_with_the_Fermi_level_at_the_window's_ends": [1.61, 1.87]}, "HSE06": {"crystal's_gap": 1.84, "in_the_perfect_crystal": {"+1/0": 0.05, "0/−1": 0.51}, "window": [0.12, 1.16], "at_the_core": {"0/−1": 0.59, "−1/−2": 0.93}, "binding_eV_with_the_Fermi_level_at_the_window's_ends": [1.7, 1.85]}}, "by_place": {"about": "r²SCAN's binding at each unlike place that it relaxed, with the charge 0 there and in the perfect crystal. It leaves out 1 where the defect didn't hold that charge or the other dislocation changed, which may be lower.", "columns": ["x from the core's middle (Å)", "y", "the clean site's volume (% over the crystal's)", "nearest atoms", "binding (eV)"], "rows": [[0.2, 2.7, 6.0, "4 As at 2.34–2.37 Å", 1.61], [0.2, 2.7, 6.9, "4 As at 2.34–2.37 Å", 1.58], [1.6, 0.1, 6.2, "4 As at 2.31–2.35 Å", 1.31], [-6.9, -8.3, 0.0, "4 As at 2.30–2.33 Å", 0.04, "between the dislocations"], [0.9, -5.9, -3.1, "4 As at 2.26–2.33 Å", -0.28]]}, "structures_in_r²SCAN": {"about": "Of the main states. Atoms are given in Å from the guest, with z along the line, and at the core y normal to {111}. The crystal's nearest neighbours are 2.07 Å apart. A Löwdin charge depends on its basis, and suits only a comparison of the two places.", "clean_core": {"period_ang": 6.77, "in_6.77_ang_of_line": {"rings_of_3_4_5_or_7_atoms": {"5": 3}, "atoms_without_their_four_usual_neighbours": {"As bonded to 1 As and 3 B": 2}}, "shortest_and_longest_bonds_ang": {"B–As": [2.01, 2.19], "As–As": [2.6, 2.6]}, "least_and_greatest_bond_angle_deg": [93, 125]}, "at_the_core": {"ang_from_the_core's_middle": 1.5, "side": "level with its middle", "clean_site's_Voronoi_volume_percent_over_the_crystal's": -0.2, "clean_site's_neighbours": {"As": 4}, "electron's_potential_energy_at_the_clean_site_over_the_far_atoms'_eV": -0.31, "nearest_atoms": "5 As at 2.28–2.62 Å", "ang_off_its_site": 0.58, "host_atoms_that_moved_over_0.3_bonds": 1, "Lowdin_charge_e": 0.9, "moment_added_to_the_cell_muB": 3.0, "guest's_Hirshfeld_moment_muB": 3.44, "charge_correction_eV": 0.1, "atoms": ["Mn 0.00 0.00 0.00", "As 1.65 -0.75 -1.38", "As -1.59 -0.51 1.58", "As -0.04 2.39 0.09", "As -1.35 -0.58 -2.05", "As 1.28 -0.60 2.21", "B -0.37 0.21 3.14", "B 1.48 -2.72 -0.83", "B -1.49 -2.59 1.19", "As -0.50 -3.30 -0.58", "B 3.38 0.18 -1.10", "B -1.06 2.96 -1.67", "B 1.98 2.97 0.29", "B -1.08 3.04 1.72", "B -3.41 0.25 1.47"]}, "in_the_perfect_crystal": {"nearest_atoms": "4 As at 2.31 Å", "ang_off_its_site": 0.01, "host_atoms_that_moved_over_0.3_bonds": 0, "Lowdin_charge_e": 0.92, "moment_added_to_the_cell_muB": 5.0, "guest's_Hirshfeld_moment_muB": 3.98, "charge_correction_eV": 0.09, "atoms": ["Mn 0.00 0.00 0.00", "As 1.10 -0.78 -1.87", "As 0.01 2.31 0.00", "As 1.10 -0.78 1.87", "As -2.17 -0.78 0.00", "B 0.03 -0.02 -3.43", "B 0.03 -0.02 3.43", "B -0.98 2.82 -1.71", "B -2.99 -0.02 -1.71", "B -0.98 2.82 1.71", "B -2.99 -0.02 1.71", "B 1.99 2.82 0.00", "B -2.00 -2.82 0.00", "B 2.99 -0.02 -1.73", "B 2.99 -0.02 1.74", "B 1.02 -2.82 -1.73", "B 1.02 -2.82 1.74"]}}, "notes_on_the_results": {"doubts": ["The main value in HSE06 and the dielectric-dependent r²SCAN hybrid is for another structure at the core, which was relaxed with 5 μB, while r²SCAN's has 3.", "Atoms over two bonds from the defect moved by up to 0.5 Å, so the core has shifted or been rebuilt, and the value holds for one defect in each 14 Å of line.", "In r²SCAN the clean cell would itself take up charge at that Fermi level, so the neutral line isn't the true reference there."]}, "run_times": ["r²SCAN relaxation of the host alone in the dipole's cell, with a search for lower electronic states, in our DFT code (576 atoms): 33 s on one H100.", "a search of a defect's sites and shapes, with the learned potential PET-OMat, 2 runs (576 atoms): 217 to 339 s each on 16 vCPUs (AMD EPYC 9755).", "r²SCAN relaxation of the defect in the dipole's cell, with a search for lower electronic states, in our DFT code, 25 runs (576 atoms): 33 to 74 s each on one H100.", "relaxations with a learned potential, and not DFT, 10 runs (576 atoms): 3 to 11 s each on one shared H100.", "r²SCAN relaxation of the host after the guest has left, in the dipole's cell, with a search for lower electronic states, in our DFT code, 6 runs (576 atoms): 21 to 26 s each on one H100.", "HSE06 single point of the defect in the dipole's cell, with a search for lower electronic states, in our DFT code, 5 runs (576 atoms): 70 to 177 s each on one H100.", "HSE06 single point of the host alone in the dipole's cell, with a search for lower electronic states, in our DFT code (576 atoms): 39 s on one H100.", "r²SCAN relaxation of carriers that the clean core traps, in the dipole's cell, with a search for lower electronic states, in our DFT code, 2 runs (576 atoms): 25 to 28 s each on one H100.", "HSE06 single point of carriers that the clean core traps, in the dipole's cell, with a search for lower electronic states, in our DFT code (576 atoms): 38 s on one H100.", "dielectric-dependent r²SCAN hybrid single point of the defect in the dipole's cell, with a search for lower electronic states, in our DFT code, 3 runs (576 atoms): 87 to 100 s each on one H100.", "dielectric-dependent r²SCAN hybrid single point of the host alone in the dipole's cell, with a search for lower electronic states, in our DFT code (576 atoms): 48 s on one H100.", "r²SCAN relaxation of the host alone in the perfect supercell, with a search for lower electronic states, in our DFT code (576 atoms): 20 s on one H100.", "r²SCAN relaxation of the defect in the perfect supercell, with a search for lower electronic states, in our DFT code, 9 runs (576 atoms): 35 to 65 s each on one H100.", "HSE06 single point of the defect in the perfect supercell, with a search for lower electronic states, in our DFT code, 4 runs (576 atoms): 90 to 131 s each on one H100.", "HSE06 single point of the host alone in the perfect supercell, with a search for lower electronic states, in our DFT code (576 atoms): 38 s on one H100.", "dielectric-dependent r²SCAN hybrid single point of the defect in the perfect supercell, with a search for lower electronic states, in our DFT code (576 atoms): 110 s on one H100.", "dielectric-dependent r²SCAN hybrid single point of the host alone in the perfect supercell, with a search for lower electronic states, in our DFT code (576 atoms): 47 s on one H100."]}